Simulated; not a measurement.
{"series": "TiF4* + SiCl3* → TiF3* + SiCl3F*, on the clean faces of conductors", "what_changes": "the face", "about": "These values are gathered from the members' own records, and the series may have further members that aren't given here. A pair of members is compared in the methods that have both. The methods disagree on it if two put it in opposite orders, each by more than any stated margin, and it's otherwise too close to tell if one is within that margin. Signs are counted likewise. A percentage is null where the mean size is within the margin. Agreement between methods doesn't show that they're right.", "quantities": [{"quantity": "the reaction's energy, in eV", "methods_and_checks": ["Plane-wave PAW DFT. rev-vdW-DF2 made the structures and vibrations, from starts that learned potentials proposed, and r²SCAN+rVV10, optB88-vdW and RPBE are single points on those structures. optB88-vdW is close kin to rev-vdW-DF2, so their agreement shows little, and RPBE has no dispersion, so it binds large fragments too weakly. A star marks what is adsorbed. Each fragment is alone in its cell on a clean face, where a film that grows is crowded and rough. Energies are electronic, with no zero-point energy unless they say so. Against 9 binding energies of H, O and small molecules on Ru, Rh and Ir, derived from measurements, the mean absolute error was 0.33 eV (29% of the mean size) in rev-vdW-DF2, 0.49 (43%) in r²SCAN+rVV10, 0.33 (29%) in optB88-vdW and 0.29 (25%) in RPBE. In rev-vdW-DF2, all of them were too strong. RPBE's error is mostly that of NH₃ and two alkanes, which it binds too weakly or not at all. In rev-vdW-DF2, 7 differences between them of over 0.2 eV (0.61 on average) were 25% off, and 100% had the right sign. So rev-vdW-DF2 missed our pass mark (0.2 eV and 25%, with differences under 50% off and 85% right in sign). Trends between faces are barely tested. No measured case had a halogen, a precursor or a large ligand, or was on Mo or a compound. In all 26 whole reactions that were checked against tabulated enthalpies (of metal halides, carbonyls and RuO₄), all four methods put the way from the gaseous precursor to the film too far uphill, by a mean 1.6 to 1.9 eV a molecule (47% to 57% of the mean size). Their spread doesn't show this error, and how it's shared among the steps is unknown."], "members": [{"member": "C49-TiSi₂(021)", "note": "TiF4* is taken as it lands from the gas, with no full bond from its Ti to the slab. A form with one may be much lower, and may be the one in which it lands on another face. SiCl3F* is taken as it lands from the gas, with no full bond from its Si to the slab. A form with one may be much lower, and may be the one in which it lands on another face. TiF3* moves an atom of the slab by 1.23 Å, so it doesn't simply lie on the face as that was cut.", "rev-vdW-DF2": -0.35, "r²SCAN+rVV10": -0.57, "optB88-vdW": -0.38, "RPBE": 0.02}, {"member": "C54-TiSi₂(111)", "note": "TiF4* is taken as it lands from the gas, with no full bond from its Ti to the slab. A form with one may be much lower, and may be the one in which it lands on another face. SiCl3F* is taken as it lands from the gas, with no full bond from its Si to the slab. A form with one may be much lower, and may be the one in which it lands on another face.", "rev-vdW-DF2": 0.2, "r²SCAN+rVV10": -0.01, "optB88-vdW": 0.14, "RPBE": 0.17}, {"member": "C54-TiSi₂(131)", "note": "SiCl3F* is taken as it lands from the gas, with no full bond from its Si to the slab. A form with one may be much lower, and may be the one in which it lands on another face.", "rev-vdW-DF2": 1.22, "r²SCAN+rVV10": 1.03, "optB88-vdW": 1.17, "RPBE": 0.97}, {"member": "Ti₅Si₃(0001)", "note": "TiF4* has no spin in r²SCAN+rVV10, which would make the slab a stronger magnet. Its energy includes rev-vdW-DF2's change with spin less the clean slab's, of -0.03 eV. TiF4* had the program's warning on its electronic state: unconfirmed state. SiCl3* has no spin in r²SCAN+rVV10, which would make the slab a stronger magnet. Its energy includes rev-vdW-DF2's change with spin less the clean slab's, of -0.01 eV. SiCl3* had the program's warning on its electronic state: unconfirmed state. TiF3* has no spin in r²SCAN+rVV10, which would make the slab a stronger magnet. Its energy includes rev-vdW-DF2's change with spin less the clean slab's, of -0.01 eV. TiF3* had the program's warning on its electronic state: unconfirmed state. SiCl3F* has no spin in r²SCAN+rVV10, which would make the slab a stronger magnet. Its energy includes rev-vdW-DF2's change with spin less the clean slab's, of -0.01 eV. SiCl3F* had the program's warning on its electronic state: unconfirmed state.", "rev-vdW-DF2": 0.47, "r²SCAN+rVV10": 0.5, "optB88-vdW": 0.52, "RPBE": 0.39}]}, {"quantity": "the barrier, as the rise from the reactants to the highest of them, the top and the products, in eV"}]}